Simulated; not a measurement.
{"formula": "MgNi2Ir", "space_group": "Cmmm", "property": "optical response and colour of a metal", "method": {"name": "r²SCAN", "program": "dft", "known_error": "In our tests on 21 metals, its reflectance near 633 nm missed the measured one by 4 percentage points in the median, but by 19 to 28 in copper, TiN and AuAl₂, and in an earlier test by 38 in VN."}, "notes": ["The spectrum is that of independent particles, without local fields or spin–orbit coupling. The free electrons' damping isn't calculated, but taken as 0.1 eV. The transitions between bands are smeared by 0.1 eV, and their lifetimes, which would smooth peaks and dips, are left out.", "A reflectance is a flat surface's at normal incidence, and the colour is that of its mirror reflection in daylight. They and ε are means over polarisations. The film is free-standing and has that mean ε, and the sunlight is AM1.5G. The sphere is far smaller than the wavelength, and a value for a range is a mean over photon energy.", "The lowest plasmon is taken as the first energy at which ε₁ rises through zero with an ε₂ under 2, or under 5 if that zero is sharp. The strongest peak of energy loss can lie far higher. Over 8 eV ε₁ often grazes zero, so the plasmon can be many eV wide, and another zero could have counted. Its energy hasn't been tested against measurement."], "values": {"unscreened_plasma_energy_of_free_electrons_eV": 5.31, "least_unscreened_plasma_energy_over_polarisations_eV": 4.8, "polarisation_of_plasmon_and_onset": "along c", "lowest_plasmon_eV": 15.12, "interband_onset_eV": null, "reflectance_percent": {"450 nm": 57, "550 nm": 62, "633 nm": 65, "650 nm": 66}, "permittivity_at_633_nm": {"ε1": -10, "ε2": 19}, "interband_ε2": {"0.5 eV": 105, "0.75 eV": 54, "1 eV": 36, "1.25 eV": 33, "1.5 eV": 24, "2 eV": 18, "3 eV": 11, "5 eV": 5.8}, "plasmonic_quality_−ε1/ε2_at_633_nm": 0.54, "colour_CIELAB": {"L*": 83, "a*": 1, "b*": 5, "C*": 5}, "sunlight_absorbed_by_an_opaque_piece_percent": 32, "daylight_through_a_10_nm_film_percent": 25, "width_of_hyperbolic_range_eV": 0.0, "absorption_of_a_small_sphere_in_water_um2_per_um3": {"400 to 700 nm": 18, "700 to 1350 nm": 4.1}, "mean_interband_ε2_from_800_to_2500_nm": 44}, "structure": {"cell": {"a": 5.315, "b": 7.08, "c": 2.681}, "sites": [["Mg", "2a", 0, 0, 0], ["Ni", "4f", 0.25, 0.25, 0.5], ["Ir", "2b", 0.5, 0, 0]], "relaxed_in": "r²SCAN", "starting_structure": "a calculated one from the Alexandria database"}, "ground_state": {"method": "r²SCAN", "program": "dft", "energy_above_hull_meV_per_atom": 106, "magnetic_order": "none"}, "notes_on_the_results": {"notes": ["The free electrons' plasma energy is 5.31 eV (4.8 along a, 5.0 along b and 6.0 along c). The plasmon is given for light polarised along c, where the crystal conducts best. That polarisation's ε₁ first rises through zero at 4.72 eV, but with an ε₂ of 5.4 that is too damped to count as a plasmon. The lowest zero that is sharp, or has little loss, is the plasmon at 15.12 eV.", "Up to 8 eV, the mean ε₂ of the transitions between bands has a local peak of 8.0 at 6.2 eV. For light polarised along c, the ε₂ of the transitions between bands is already over 1 at 0.3 eV, the lowest energy that is looked at, so no onset is given. A clear window, in which it stays under 1 just above the plasmon, is looked for only where the plasmon lies under 5 eV.", "At 633 nm, depending on the polarisation, it reflects 67% along a, 63% along b and 65% along c, a contrast of 4 points.", "The absorption of a small sphere of it in water has no strong, clear peak between 0.5 and 5 eV, but rises to 64 μm² per μm³ by 5 eV. The sphere's plasmon needs ε₁ near −3.5 and a small ε₂.", "From 5.18 eV to 6.18 eV, ε₁ is negative for one polarisation and positive for another, and that is the widest of several such stretches. But to count as hyperbolic it has to be larger in size than ε₂ in both, and no such range is 0.05 eV wide. Within that stretch it comes nearest at 5.56 eV, where ε is −0.39 + 7.3i along a, 1.9 + 6.5i along b and −1.6 + 7.5i along c."]}, "run_times": {"this_property": ["r²SCAN single point with independent-particle optics (4 atoms, 1,056 k-points, 264-point k-mesh for the optics, 66 bands, k·p interpolation between the k-points): 43 s on 4 vCPUs (Intel Xeon)."]}}